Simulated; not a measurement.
{"formula": "Mn2CrGa", "space_group": "Fm-3m", "property": "magnetic ground state among collinear orders", "method": {"name": "r²SCAN", "program": "dft", "known_error": "On metals of V to Ni other than oxides and halides in our tests, it told rightly whether a magnet has a net moment or is an antiferromagnet in 82 of 96, made strong magnets' net moments 14% too large on average, and gave moments to 13 of 22 that have no magnetic order. Its competing phases and elements may have used any of our builds. Put on one zero, their energies agreed within 0.13 meV per atom in nine of ten, but about one magnetic run in fifty ended in another state."}, "notes": ["The moments are spins alone, and a site's is that within a sphere whose radius is about 0.4 of its atom's shortest bond.", "Moments that are too large can reverse the polarisation's sign, as they do in iron.", "In our tests r²SCAN made most magnetic metals' net moments too large, a few by over half. A weak moment can be several times too large, and even a large one may not be real.", "r²SCAN's large moments on Mn made several metals' volumes over 5% too large in our tests."], "caution": "Some of these results are doubtful; see the notes after them.", "values": {"magnetic_order": "ferrimagnetic", "kind_of_order_is_decided_in_this_method": true, "net_moment_μB_per_formula_unit": 4.16, "magnetisation_T": 0.84, "site_moments_μB": {"Mn": 3.75, "Cr": -3.21}, "spin_polarisation_at_fermi_level_percent": -26, "list_of_orders": [{"order": "the ground state's order (spins opposed in all of the Cr–Mn pairs at 2.66 Å and none of the Mn–Mn pairs at 3.07 Å)", "energy_meV_per_magnetic_atom": 0}, {"order": "spins opposed in 3/4 of the Cr–Mn pairs at 2.66 Å and half of the Mn–Mn pairs at 3.07 Å", "energy_meV_per_magnetic_atom": 242}, {"order": "spins opposed in half of the Cr–Mn pairs at 2.66 Å and all of the Mn–Mn pairs at 3.07 Å", "energy_meV_per_magnetic_atom": 255}]}, "structure": {"cell": {"a": 6.141}, "sites": [["Mn", "8c", 0.25, 0.25, 0.25], ["Cr", "4a", 0, 0, 0], ["Ga", "4b", 0.5, 0.5, 0.5]], "relaxed_in": "r²SCAN", "starting_structure": "a calculated one from the Alexandria database"}, "ground_state": {"method": "r²SCAN", "program": "dft", "energy_above_hull_meV_per_atom": 0}, "notes_on_the_results": {"notes": ["By their coarse meshes of k-points, the list's energies can be several meV off.", "The polarisation is averaged over about 0.1 eV, and is negative since it favours the minority spin.", "Spins are opposed in all of the Cr–Mn pairs at 2.66 Å and in none of the Mn–Mn pairs at 3.07 Å.", "This is the lowest state found from seven collinear starts. The list's distances and energies, per Mn or Cr atom, are from rougher runs with fewer k-points, on the structure relaxed from parallel spins. Some spins of a parallel start turned over by themselves, so there is no relaxed parallel state to compare with. The list leaves out further states, from +287 up."]}}